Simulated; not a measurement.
{"formula": "Rb3YSb2Se6", "space_group": "C2/m", "property": "electric field gradients and quadrupole couplings", "method": {"name": "r²SCAN+rVV10", "program": "dft", "known_error": "In our tests on 74 crystals, 83 quadrupole couplings of various elements lay typically 10% from the measured ones, and within 25% four times in five, though small ones can be far off."}, "notes": ["The gradients are for atoms at rest. Vzz is the tensor's principal value of largest size. A coupling is the size of eQVzz/h, for the isotope's tabulated quadrupole moment Q (Stone, IAEA, INDC(NDS)-0833, 2021). A site's number counts its element's sites in the structure's order.", "Spin–orbit coupling is left out, which can move the gradients at and beside Sb. In our tests it moved some heavy elements' by next to nothing, and Bi's in Bi₂Se₃ by over half.", "The remaining notes are on the crystal's structure and ground state.", "The gap in r²SCAN+rVV10 is typically 20 to 30% too narrow, by our tests."], "values": {"sites": {"Rb1": {"Vzz_1e21_V_per_m2": -5.35, "asymmetry": 0.08, "isotope": "87Rb", "quadrupole_coupling_size_MHz": 17.3, "highest_NQR_line_MHz": 8.64}, "Rb2": {"Vzz_1e21_V_per_m2": -5.33, "asymmetry": 0.04, "isotope": "87Rb", "quadrupole_coupling_size_MHz": 17.2, "highest_NQR_line_MHz": 8.6}, "Y": {"Vzz_1e21_V_per_m2": 2.26, "asymmetry": 0.04}, "Sb": {"Vzz_1e21_V_per_m2": -1.16, "asymmetry": 0.01, "Vzz_axis": "at 57° to its shortest bond (to Se)", "isotope": "121Sb", "quadrupole_coupling_size_MHz": 15.2, "highest_NQR_line_MHz": 4.57}, "Se1": {"Vzz_1e21_V_per_m2": -14.8, "asymmetry": 0.12}, "Se2": {"Vzz_1e21_V_per_m2": -14.8, "asymmetry": 0.13}}}, "structure": {"cell": {"a": 7.306, "b": 12.653, "c": 8.251, "beta": 107.16}, "sites": [["Rb", "2a", 0, 0, 0], ["Rb", "4g", 0, 0.3319, 0], ["Y", "2d", 0, 0.5, 0.5], ["Sb", "4h", 0, 0.1665, 0.5], ["Se", "4i", 0.2345, 0, 0.6988], ["Se", "8j", 0.232, 0.3341, 0.6983]], "relaxed_in": "r²SCAN+rVV10", "starting_structure": "a calculated one from the Alexandria database"}, "ground_state": {"method": "r²SCAN+rVV10", "program": "dft", "energy_above_hull_meV_per_atom": 27, "magnetic_order": "none"}, "notes_on_the_results": {"notes": ["By Löwdin's projections, Sb's p orbital along the axis of Vzz holds 0.80 electrons, and the two across it 0.77 each on average. These counts move charge from anions to cations, so they compare only between sites with like neighbours, and to about 0.03 electron. In our tests an imbalance of under 0.2 electron followed the gradient poorly."]}, "run_times": {"this_property": ["r²SCAN+rVV10 single point with electric field gradients (12 atoms, 5×5×5 k-mesh): 15 s on 16 vCPUs (Intel Xeon).", "r²SCAN+rVV10 single point (12 atoms, 5×5×5 k-mesh): 21 s on 16 vCPUs (Intel Xeon).", "Together these used 9.6 vCPU-minutes."]}}